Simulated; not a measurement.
{"formula": "Ba3MgSb2O9", "space_group": "P6_3/mmc", "property": "orbital make-up of the electronic states", "method": {"name": "r²SCAN, with Löwdin's projections of the states", "program": "our DFT code", "known_error": "In our tests on 61 crystals, our DFT code and VASP agreed within 0.05 eV on a centre and 1 point on a share nine times in ten, but another choice of orbitals often changes a share by 10 to 60% of itself, and typically moves a centre by 0.1 eV, or by 0.3 for an early metal's d and 0.7 for a metal's p."}, "notes": ["Our DFT code projects the states on free atoms' orbitals, made orthogonal by Löwdin's method, and our own script averages over energy, so counts and shares are approximate.", "A shell's centre is the mean energy of the middle 80% of its filled states, over all its element's atoms, and its marks are the means around their 10% and 90% points. Its count includes its share of the bonds, so a formally empty shell has one too.", "What a shell has below the lowest energy that is counted, as in the 2s bands of N, O and F, is left out, so its count can be short.", "Energies are from the valence-band top, and states are counted down to −12 eV, or −17 for Ba 5p and Sb 5s. A shell may have gaps between its marks, so its centre is a mean and needn't be a level. Weight in a distant band can pull a mark far out, and the centre too.", "The shares of the highest filled and the lowest empty state are means over any states that are degenerate with them. Those within 0.3 eV can differ, since a flatter band nearby can outweigh that state.", "The empty d shell of Ba is projected on for the shares, and not for the counts.", "The d shell of Ba is wide enough to take in part of the neighbours' states, so its weight in the filled states can be too high.", "These states are calculated without spin–orbit coupling, which would split Ba 5p and Sb 5p.", "The remaining notes are on the crystal's structure and ground state.", "The gap in r²SCAN is typically 20 to 30% too narrow, by our tests."], "caution": "Some of these results are doubtful; see the notes after them.", "values": {"filled_shells": {"Ba 5p": {"electrons_per_atom": 5.9, "centre_eV": -10.5, "lower_mark_eV": -10.7, "upper_mark_eV": -9.8}, "Sb 5s": {"electrons_per_atom": 0.7, "centre_eV": -7.48, "lower_mark_eV": -7.9, "upper_mark_eV": -6.9}, "Sb 5p": {"electrons_per_atom": 1.1, "centre_eV": -4.11, "lower_mark_eV": -5.3, "upper_mark_eV": -3.0}, "O 2p": {"electrons_per_atom": 5.2, "centre_eV": -1.81, "lower_mark_eV": -4.9, "upper_mark_eV": -0.5}}, "shares_within_0.3_eV_of_the_valence_band_top_percent": {"O 2p": 97, "Ba 5d": 2, "the rest": 2}, "shares_within_0.3_eV_of_the_conduction_band_bottom_percent": {"Sb 5s": 26, "O 2p": 25, "Ba 5d": 1, "the rest": 47}, "shares_of_the_highest_filled_state_percent": {"O 2p": 99, "the rest": 1}, "shares_of_the_lowest_empty_state_percent": {"Sb 5s": 26, "O 2p": 22, "Ba 5d": 1, "the rest": 52}}, "structure": {"cell": {"a": 5.859, "c": 14.459}, "sites": [["Ba", "2b", 0, 0, 0.25], ["Ba", "4f", "1/3", "2/3", 0.0891], ["Mg", "2a", 0, 0, 0], ["Sb", "4f", "1/3", "2/3", 0.6512], ["O", "6h", 0.5185, 0.037, 0.25], ["O", "12k", 0.1692, 0.3384, 0.5837]], "relaxed_in": "r²SCAN", "starting_structure": "a measured one from the Crystallography Open Database"}, "ground_state": {"method": "r²SCAN", "program": "our DFT code", "energy_above_hull_meV_per_atom": 0, "magnetic_order": "none"}, "notes_on_the_results": {"notes": ["The highest energy at which Ba 5p holds most of the states is −10.17 eV, and the next band begins 2.00 eV above that.", "The rest of the states lies in shells that aren't named, such as most elements' outer s, or in no orbital, as between the atoms. At the conduction-band bottom it is so large that the named shells are a poor description. Most metals' empty p shells aren't projected on, so their neighbours' counts and shares take in part of that weight."]}, "run_times": {"this_property": ["Our DFT code, r²SCAN single point with density of states, 2 runs (30 atoms, 75 k-points, 484-point k-mesh for the density of states): 26 to 32 s each on 16 vCPUs (AMD EPYC).", "Of these, the runs added for the analysis of the shells (methods run: r²SCAN) used 8.5 vCPU-minutes.", "Of these, the runs added for the analysis of the band edges (methods run: r²SCAN) used 6.9 vCPU-minutes.", "A calculation may also rest on runs that weren't added for it."]}}